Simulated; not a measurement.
{"formula": "La7Mo7O30", "space_group": "R-3", "property": "thermal expansion", "method": {"name": "the quasi-harmonic approximation to first order (Grüneisen's relation), by finite displacements in r²SCAN+U", "program": "The DFT code for the forces and stresses, with our own scripts for the phonons and their sums", "known_error": "In our test of r²SCAN on 31 insulators without moments, mostly simple and all bonded in three dimensions, the mean coefficient near 300 K was typically 9% from the measured one, and nine in ten were within 20%, while the seven whose axes were compared, all uniaxial, were typically 1 × 10⁻⁶/K off along an axis and 4 at worst, which a crystal that expands more may exceed."}, "notes": ["The phonons are frozen waves at 2 special wavevectors, in supercells of up to 88 atoms, with the crystal pulled and pushed by up to 0.8%.", "The modes and the stiffness are kept as at 0 K, so above 300 K a real crystal's coefficient usually rises further than these do.", "The full quasi-harmonic approximation, which lets the crystal soften as it swells and here, as a simplification, takes each frequency as a straight line in the strain, tends to overshoot in insulators.", "The listed modes are at the volume of 0 K, and their Grüneisen parameters are for pressure from all sides. A single mode's is less sure than a group's, above all at a low frequency.", "Left out are defects, melting and other changes of phase, and any anharmonicity beyond the modes' shift with strain.", "The spins are held in their order of 0 K at every temperature, so the change of volume as that order is lost, as in Invar, is left out too, as is their heat capacity.", "Heat's excitation of an ion's low-lying d or f levels isn't calculated, so where such levels are unequally filled the axes can be far off.", "A mean coefficient is over the directions, and at one temperature unless a range is named. The bulk moduli are Reuss's bound. Those at 0 and 300 K are the static lattice's at those temperatures' volumes, so they have only the softening that comes from swelling. The modes are grouped by frequency, and their Grüneisen parameters are weighted by heat capacity. Those, the thermal pressures and any compliances are at the volume of 0 K with zero-point motion, and the mean coefficient is the thermal pressure over three times the modulus there.", "Wavevectors q are in the reciprocal axes of the conventional cell. After ≡ comes the shortest equivalent one.", "The remaining notes are on the crystal's structure and ground state.", "The gap in r²SCAN+U may be too narrow, but a U on Mo or W can also open a gap in a crystal that is really a metal.", "r²SCAN+U can choose the wrong magnetic order, or give one to a crystal that really has none."], "caution": "The crystal's structure or ground state is in some doubt; see the notes after the results.", "structure": {"cell": {"a": 17.081, "c": 6.873}, "sites": [["La", "3a", 0, 0, 0], ["La", "18f", 0.0137, 0.2168, 0.3295], ["Mo", "3b", 0, 0, 0.5], ["Mo", "18f", 0.0088, 0.1965, 0.8292], ["O", "18f", 0.0373, 0.9279, 0.3048], ["O", "18f", 0.0421, 0.4224, 0.6622], ["O", "18f", 0.0522, 0.5936, 0.9737], ["O", "18f", 0.0557, 0.8831, 0.9595], ["O", "18f", 0.0952, 0.2391, 0.6397]], "relaxed_in": "r²SCAN+U (U = 2.7 eV on Mo)", "starting_structure": "a calculated one from the Materials Project"}, "values": {"mean_linear_expansion_at_300_K_1e-6_per_K": 8.2, "expansion_by_axis_at_300_K_1e-6_per_K": {"a": 7.9, "b": 7.9, "c": 8.8}, "thermal_pressure_by_axis_at_300_K_MPa_per_K": {"a": 2.6, "b": 2.6, "c": 3.3}, "compliances_at_0_K_per_TPa": {"S11 + S12": 4.56, "S13": -1.15, "S33": 4.45}, "mean_linear_expansion_by_temperature_1e-6_per_K": {"100 K": 4.8, "200 K": 7.2, "300 K": 8.2, "400 K": 8.7, "500 K": 9.0, "700 K": 9.2, "1000 K": 9.4, "1300 K": 9.4}, "mean_linear_expansion_from_300_to_1000_K_1e-6_per_K": 9.1, "fully_quasi_harmonic_expansion_at_300_K_1e-6_per_K": 8.5, "mean_gruneisen_parameter_at_300_K": 1.13, "mean_frequency_by_third_of_the_modes_cm-1": {"lowest": 127, "middle": 300, "highest": 621}, "gruneisen_parameter_by_third_of_the_modes": {"lowest": 1.6, "middle": 0.9, "highest": 0.6}, "part_of_mean_expansion_by_third_of_the_modes_1e-6_per_K": {"lowest": 4.8, "middle": 2.4, "highest": 1.0}, "thermal_pressure_at_300_K_MPa_per_K": 2.7, "zero_point_swelling_percent_of_volume": 0.52, "volume_at_300_K_Å3_per_atom": 13.29, "density_at_300_K_g_per_cm3": 6.03, "static_bulk_modulus_GPa": 114, "bulk_modulus_at_0_K_GPa": 112, "bulk_modulus_at_300_K_GPa": 109, "heat_capacity_at_constant_pressure_at_300_K_J_per_K_mol_atoms": 19.4, "specific_heat_at_300_K_J_per_g_K": 0.402, "calculated_wavevectors": [{"at": "q = (0, 1/2, 1) ≡ (1/2, 1/2, 0)", "percent_of_zone": 50.0, "modes_as_cm-1_and_gruneisen_parameter": [[42, 0.7], [50, 3.0], [50, 1.9], [58, 1.8], [64, 1.9], [64, 0.9], [68, 2.8], [77, 1.0], [80, 1.1], [82, 1.3], [82, 2.0], [84, 1.9], [86, 2.3], [88, 2.3], [91, 2.2], [94, 2.1], [100, 1.9], [102, 2.2], [103, 1.8], [115, 1.0], [120, 1.3], [129, 0.8], [134, 1.9], [134, 1.1], [139, 0.8], [139, 1.7], [143, 1.2], [144, 2.4], [148, 1.6], [153, 2.3], [160, 0.6], [161, 0.9], [161, 1.7], [166, 1.6], [167, 1.9], [169, 1.6], [174, 1.77], [174, 1.86], [179, 2.04], [187, 0.94], [192, 1.08], [196, 0.99], [200, 1.25], [205, 0.94], [211, 1.24], [215, 1.6], [215, 1.29], [218, 1.12], [222, 1.57], [227, 1.21], [227, 1.49], [228, 1.29], [230, 1.18], [237, 1.69], [238, 0.87], [241, 0.99], [242, 1.11], [252, 1.06], [252, 1.4], [255, 1.3], [262, 1.11], [265, 1.48], [280, 0.75], [285, 0.58], [289, 1.3], [293, 0.9], [306, 0.36], [311, 1.05], [314, 0.71], [318, 0.85], [321, 0.73], [329, 0.54], [336, 0.51], [348, 0.65], [349, 0.8], [352, 0.56], [357, 0.42], [361, 0.62], [365, 0.21], [368, 0.58], [369, 0.73], [376, 0.49], [381, 0.79], [390, 0.77], [392, 0.33], [396, 0.59], [401, 0.5], [404, 0.43], [406, 0.84], [409, 0.85], [415, 0.49], [421, 0.54], [428, 0.52], [431, 0.51], [432, 0.57], [433, 0.39], [466, 0.79], [479, 1.08], [485, 0.93], [488, 0.89], [495, 0.73], [503, 0.79], [523, 1.05], [530, 1.12], [548, 1.03], [555, 1.31], [557, 1.27], [578, 0.25], [603, 0.26], [616, 0.36], [628, 0.36], [634, 0.74], [640, 0.45], [643, 0.36], [679, 0.56], [683, 0.54], [686, 0.5], [720, 0.31], [723, 0.35], [727, 0.41], [746, 0.51], [747, 0.51], [750, 0.47], [780, 0.39], [797, 0.46], [797, 0.46], [843, 0.28], [844, 0.26], [854, 0.25], [860, 0.28], [869, 0.3], [875, 0.3]]}, {"at": "q = (0, 0, 3/2) ≡ (0, 1, 1/2)", "percent_of_zone": 50.0, "modes_as_cm-1_and_gruneisen_parameter": [[63, 2.5], [65, 2.5], [65, 2.5], [68, 2.2], [68, 2.2], [73, 1.3], [85, 1.4], [85, 1.4], [96, 1.4], [97, 2.0], [97, 1.9], [97, 1.9], [100, 1.6], [100, 1.6], [108, 2.1], [111, 1.7], [113, 1.5], [113, 1.5], [121, 0.6], [123, 1.2], [123, 1.2], [132, 0.8], [133, 2.7], [133, 2.7], [139, 1.0], [142, 1.3], [142, 1.3], [146, 1.4], [146, 1.4], [157, 1.5], [157, 2.6], [166, 1.7], [166, 1.7], [166, 1.9], [169, 0.8], [169, 0.8], [170, 1.42], [179, 2.07], [179, 2.07], [188, 1.03], [200, 0.27], [203, 1.13], [203, 1.13], [206, 0.81], [206, 0.81], [216, 1.03], [218, 0.97], [218, 0.97], [218, 1.66], [218, 1.66], [218, 1.19], [224, 0.6], [238, 1.35], [238, 1.35], [240, 0.73], [240, 0.73], [261, 1.64], [263, 1.29], [263, 1.29], [267, 0.7], [267, 0.7], [269, 1.04], [279, 0.69], [281, 0.96], [281, 0.96], [291, 1.23], [317, 0.71], [317, 0.71], [319, 0.46], [321, 0.84], [321, 0.84], [325, 0.93], [335, 0.66], [335, 1.08], [335, 1.08], [340, 0.87], [340, 0.87], [344, 0.74], [366, 0.29], [366, 0.29], [373, 0.89], [376, 0.33], [376, 0.33], [384, 0.4], [389, 0.26], [395, 0.65], [395, 0.65], [400, 0.65], [400, 0.65], [406, 0.44], [443, 0.5], [443, 0.5], [443, 0.59], [443, 0.59], [445, 0.67], [449, 0.68], [459, 0.88], [459, 0.88], [462, 0.87], [462, 0.87], [484, 1.1], [487, 0.66], [534, 1.07], [534, 1.07], [539, 1.08], [548, 1.18], [548, 1.18], [613, 1.09], [616, 0.35], [616, 0.35], [620, 0.02], [620, 0.33], [620, 0.33], [646, 0.41], [694, 0.49], [694, 0.49], [699, 0.33], [704, 0.59], [707, 0.41], [707, 0.41], [744, 0.4], [761, 0.44], [762, 0.38], [762, 0.38], [805, 0.44], [805, 0.44], [847, 0.26], [847, 0.26], [853, 0.34], [858, 0.22], [873, 0.31], [873, 0.31]]}]}, "ground_state": {"method": "r²SCAN+U", "program": "dft", "energy_above_hull_meV_per_atom": 1, "magnetic_order": "ferromagnetic", "kind_of_order_is_decided_in_this_method": false}, "notes_on_the_results": {"notes": ["As a check, a set that samples the zone more coarsely (one special wavevector, in a supercell of 88 atoms) gives a mean coefficient of 8.1 × 10⁻⁶/K and a mean Grüneisen parameter of 1.12, both at 300 K. Along an axis the two sets' coefficients differ by up to 0.3 × 10⁻⁶/K. Both sets were chosen from the lattice alone, since none of the learned potentials could guide the choice.", "In the coarser set of wavevectors, the Grüneisen parameters of the groups of modes differ by up to 0.02, and their mean frequencies by up to 3%.", "No mode at these wavevectors has a negative Grüneisen parameter.", "In DFT the crystal has no imaginary mode at the wavevectors that were calculated for these numbers, at the volume that it has at rest. But in the learned potential PET-OMat, which relaxes the structure in place of DFT, the crystal has an imaginary mode of 137i cm⁻¹ at rest or under a slight strain. None of the distortions that DFT tried, which a separate search in learned potentials chose and which were frozen in with nothing relaxed, lowers its energy by as much as 0.3 meV per atom. If it has a very soft mode after all, so few wavevectors miss what that adds.", "A separate calculation of its harmonic spectrum, by frozen waves, found no imaginary mode at its own wavevectors.", "The remaining notes are on the crystal's structure and ground state.", "The magnetic order is undecided, since the lowest states are too close to rank with confidence.", "The gap depends on the order: in r²SCAN+U and on the same k-points, another state, with opposed spins and no net moment, has a gap that is 0.07 eV wider."]}, "run_times": {"this_property": ["The learned potential PET-OMat, relaxation, and quasi-harmonic phonons in supercells (44-atom unit cell): 6.0 min on 16 vCPUs (AMD EPYC).", "The learned potential PET-OMat, search for soft phonons and shears in small supercells, with nothing relaxed (44-atom unit cell, 4 irreducible q-points): 2.8 min on 4 vCPUs (AMD EPYC).", "The learned potential PET-MAD, search for soft phonons and shears in small supercells, with nothing relaxed (44-atom unit cell, 4 irreducible q-points): 3.4 min on 4 vCPUs (AMD EPYC).", "r²SCAN+U single point, 424 runs (spin-polarised): from 26 s (44 atoms, 54 k-points) to 6.6 min (88 atoms, 24 k-points, 538 eV cutoff) on 16 vCPUs, summing to 27 h.", "Together these used 434 vCPU-hours."]}}